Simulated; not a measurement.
{"formula": "LaPd3Ga2", "space_group": "P6/mmm", "property": "electric field gradients and quadrupole couplings", "method": {"name": "r²SCAN", "program": "our DFT code", "known_error": "In our tests on 74 crystals, 83 quadrupole couplings of various elements lay typically 10% from the measured ones, and within 25% four times in five, though small ones can be far off."}, "notes": ["The gradients are for atoms at rest. Vzz is the tensor's principal value of largest size. A coupling is the size of eQVzz/h, for the isotope's tabulated quadrupole moment Q (Stone, IAEA, INDC(NDS)-0833, 2021).", "The gradient at Pd is what is left of large parts that cancel. In our repeats of gradients over 0.3 × 10²¹ V/m² that passed our other checks, our DFT code's and VASP's sizes differed by over a quarter at 3 of 36 sites of Pd and 12 of 55 of Pt."], "caution": "Some of these results are doubtful; see the notes after them.", "structure": {"cell": {"a": 5.629, "c": 3.999}, "sites": [["La", "1a", 0, 0, 0], ["Pd", "3g", 0.5, 0, 0.5], ["Ga", "2c", "1/3", "2/3", 0]], "relaxed_in": "r²SCAN", "starting_structure": "a calculated one from the Alexandria database"}, "values": {"sites": {"La": {"Vzz_1e21_V_per_m2": 5.26, "asymmetry": 0.0, "isotope": "139La", "quadrupole_coupling_size_MHz": 26.2, "highest_NQR_line_MHz": 5.61}, "Pd": {"Vzz_1e21_V_per_m2": -3.88, "asymmetry": 0.68, "isotope": "105Pd", "quadrupole_coupling_size_MHz": 62.0, "highest_NQR_line_MHz": 17.3}, "Ga": {"Vzz_1e21_V_per_m2": -8.0, "asymmetry": 0.0, "Vzz_axis": "along c", "isotope": "69Ga", "quadrupole_coupling_size_MHz": 33.1, "highest_NQR_line_MHz": 16.5}}}, "ground_state": {"method": "r²SCAN", "program": "our DFT code", "energy_above_hull_meV_per_atom": 9, "magnetic_order": "none"}, "notes_on_the_results": {"notes": ["By Löwdin's projections, Ga's p orbital along the axis of Vzz holds 0.88 electrons, and the two across it 0.71 each on average. These counts move charge from anions to cations, so they compare only between sites with like neighbours, and to about 0.03 electron. In our tests an imbalance of under 0.2 electron followed the gradient poorly.", "At La and Pd, a coarser mesh of k-points may change the gradient by up to a quarter, or by 0.04 × 10²¹ V/m² where it is small."]}, "run_times": {"this_property": ["Our DFT code, r²SCAN single point with electric field gradients (6 atoms, 4,725 k-points): 11 s on 16 vCPUs (AMD EPYC).", "Our DFT code, r²SCAN single point with electric field gradients (6 atoms, 2,304 k-points): 22 s on 4 vCPUs (AMD EPYC).", "Our DFT code, r²SCAN single point (6 atoms, 1,053 k-points): 20 s on 4 vCPUs (AMD EPYC).", "Together these used 5.7 vCPU-minutes."]}}